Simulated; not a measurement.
{"formula": "Mo2O5", "space_group": "Pmmn", "property": "effective masses", "method": {"name": "r²SCAN+U+rVV10 without spin–orbit coupling or phonons, as the bare bands' conductivity masses, averaged over each edge's carriers at 300 K", "program": "The DFT code and BoltzTraP2 26.3.1", "known_error": "We have no test on magnets, whose masses depend strongly on the functional and the U."}, "notes": ["A carrier's mass is the harmonic mean over directions.", "The distance to the next band is the least at one k-point, among the states within 0.1 eV of the edge.", "The moments are held in their order, which a real crystal may have lost at 300 K. Another order, even of nearly the same energy, can halve or double a heavy mass.", "Values are capped at 50 mₑ. A heavier mass is only rough, and the interpolation's noise can make it far too light.", "These masses can depend strongly on the U, and with the same U two codes differed by a quarter in one of our tests. Real carriers in such a crystal may hop as small polarons, which are left out.", "Coordinates of k are in the reciprocal axes of the conventional cell.", "The remaining notes are on the crystal's structure and ground state.", "r²SCAN+U+rVV10 can choose the wrong magnetic order, or give one to a crystal that really has none.", "A U can give moments to a compound with one d electron that really has none, as it does the metal SrVO₃, and VO₂, whose ions really pair."], "caution": "The crystal's structure or ground state is in some doubt; see the notes after the results.", "values": {"electron_mass_mₑ": 0.78, "electron_masses_by_direction_mₑ": {"along a": 0.4, "along c": 0.73, "along b": 47}, "electron_density_of_states_mass_mₑ": 2.4, "effective_density_of_conduction_states_at_300_K_per_cm3": 9.6e+19, "conduction_bottom_at": "near k = (0.22, 0.38, 0)", "distance_to_the_next_conduction_band_of_its_spin_eV": 0.01, "hole_mass_mₑ": 3.0, "hole_masses_by_direction_mₑ": {"along a": 1.4, "along c": 3.9, "along b": "over 50"}, "hole_density_of_states_mass_mₑ": 3.7, "effective_density_of_valence_states_at_300_K_per_cm3": 1.8e+20, "valence_top_at": "zone-boundary point k = (0, 0, 0.5)", "distance_to_the_next_valence_band_of_its_spin_eV": 0.0}, "structure": {"origin_choice": 2, "cell": {"a": 3.867, "b": 12.201, "c": 4.031}, "sites": [["Mo", "4e", 0.25, 0.0984, 0.1066], ["O", "2a", 0.25, 0.25, 1.018], ["O", "4e", 0.25, 0.0972, 0.5287], ["O", "4e", 0.25, 0.5677, 0.9937]], "relaxed_in": "r²SCAN+U+rVV10 (U = 2.7 eV on Mo)", "starting_structure": "a calculated one from the Materials Project"}, "ground_state": {"method": "r²SCAN+U+rVV10", "program": "dft", "energy_above_hull_meV_per_atom": 63, "magnetic_order": "antiferromagnetic"}, "notes_on_the_results": {"notes": ["Holes, whose edge lies at the zone-boundary point k = (0, 0, 0.5): 1.37 mₑ along a, 3.86 along c and 74 along b, with a harmonic mean of 2.99. Their density-of-states mass, with all bands and valleys, is 3.66 mₑ. At the edge's own wavevector, the next band of its spin lies 0.43 eV lower. Among the states within 0.1 eV of the edge, that vertical distance falls to zero.", "The remaining notes are on the crystal's structure and ground state.", "The crystal's strongest bonds, judged by their lengths, formed layers before its relaxation, and now form a three-dimensional network.", "A U works against bonds between atoms of Mo or W, and favours moments in their place. In this crystal, atoms of Mo or W have moments, and their polyhedra share edges or faces. Not all such neighbours really bond. But if these do, their moments, their couplings and the gap may be false, and a form with shorter bonds may be more stable. An oxide may also seem much more stable than it is: of 36 with such moments, the U lowered the energy above the hull in 28, and by over 100 meV per atom in 11.", "The gap in r²SCAN+U+rVV10 may be too narrow, but a U on Mo or W can also open a gap in a crystal that is really a metal."]}, "run_times": {"this_property": ["r²SCAN+U+rVV10 single point with band energies, 6 runs (14 atoms, 196 k-points, spin-polarised): from 12 s (bands at 1 k-point) to 29 s (bands at 320 k-points) on 16 vCPUs (AMD EPYC), summing to 2.2 min.", "BoltzTraP2, band interpolation and Boltzmann transport (14 atoms, 8 bands, 600 irreducible k-points): 8 s on 4 vCPUs (Intel Xeon).", "Together these used 36 vCPU-minutes."]}}